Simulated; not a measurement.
{"formula": "RbMnScS3", "space_group": "Cmcm", "property": "electric field gradients and quadrupole couplings", "method": {"name": "r²SCAN", "program": "dft", "known_error": "In our tests on 74 crystals, none a known magnet or with a U, 83 quadrupole couplings lay typically 10% from the measured ones, but small ones can be far off, and in four salts with nearly degenerate d orbitals Fe's Mössbauer splittings were mostly 1.6 to 3 times too large."}, "notes": ["The gradients are for atoms at rest. Vzz is the tensor's principal value of largest size. A coupling is the size of eQVzz/h, for the isotope's tabulated quadrupole moment Q (Stone, IAEA, INDC(NDS)-0833, 2021). A site's number counts its element's sites in the structure's order.", "The gradients are those of the magnetic state, whose order, uneven filling of the orbitals or slight distortion can give a site a gradient or an asymmetry that the structure's symmetry forbids. Where it makes a site's atoms differ, the largest is given. An NQR line leaves out the hyperfine field of that order, which would split it.", "The remaining notes are on the crystal's structure and ground state.", "r²SCAN can choose the wrong magnetic order, or give one to a crystal that really has none."], "caution": "Some of these results are doubtful; see the notes after them.", "structure": {"cell": {"a": 3.856, "b": 14.791, "c": 10.185}, "sites": [["Rb", "4c", 0, 0.2603, 0.25], ["Mn", "4c", 0, 0.5387, 0.25], ["Sc", "4a", 0, 0, 0], ["S", "4c", 0, 0.9456, 0.25], ["S", "8f", 0, 0.385, 0.5503]], "relaxed_in": "r²SCAN", "starting_structure": "a calculated one from the Alexandria database"}, "values": {"sites": {"Rb": {"Vzz_1e21_V_per_m2": 3.76, "asymmetry": 0.34, "isotope": "87Rb", "quadrupole_coupling_size_MHz": 12.1, "highest_NQR_line_MHz": 6.18}, "Mn": {"Vzz_1e21_V_per_m2": -3.31, "asymmetry": 0.24, "isotope": "55Mn", "quadrupole_coupling_size_MHz": 26.4, "highest_NQR_line_MHz": 7.82}, "Sc": {"Vzz_1e21_V_per_m2": 2.09, "asymmetry": 0.48, "Vzz_axis": "towards a neighbouring S", "isotope": "45Sc", "quadrupole_coupling_size_MHz": 11.1, "highest_NQR_line_MHz": 2.33}, "S1": {"Vzz_1e21_V_per_m2": -1.64, "asymmetry": 0.41, "isotope": "33S", "quadrupole_coupling_size_MHz": 2.75, "highest_NQR_line_MHz": 1.41}, "S2": {"Vzz_1e21_V_per_m2": 1.33, "asymmetry": 0.89, "isotope": "33S", "quadrupole_coupling_size_MHz": 2.23, "highest_NQR_line_MHz": 1.26}}}, "ground_state": {"method": "r²SCAN", "program": "dft", "energy_above_hull_meV_per_atom": 17, "magnetic_order": "antiferromagnetic"}, "notes_on_the_results": {"notes": ["Where the asymmetry is near 1, Vzz's sign and axis say little.", "The remaining notes are on the crystal's structure and ground state.", "Without a U, the gap in r²SCAN of a compound with moments on an open d shell can be several times too narrow."]}, "run_times": {"this_property": ["r²SCAN single point with electric field gradients (24 atoms, 72 k-points, spin-polarised): 71 s on 16 vCPUs (Intel Xeon)."]}}